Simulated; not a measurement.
{"formula": "Ca2ZnP2", "space_group": "P6_3/mmc", "property": "lattice thermal conductivity", "of": {"temperature_K": 300}, "method": {"name": "harmonic phonons by finite displacements in r²SCAN", "program": "Our DFT code for the forces and phonopy 4.13 for the interpolation, with our own scripts for the force constants and sums", "known_error": "In our tests of r²SCAN, 11 of 136 crystals with a measured structure had an imaginary mode, and in 7 crystals whose lowest mode was at 20i to 73i cm⁻¹, VASP's lay within 9 cm⁻¹ of it."}, "structure": {"cell": {"a": 4.125, "c": 15.051}, "sites": [["Ca", "4f", "1/3", "2/3", 0.5966], ["Zn", "2b", 0, 0, 0.25], ["P", "2a", 0, 0, 0], ["P", "2c", "1/3", "2/3", 0.25]], "relaxed_in": "r²SCAN", "starting_structure": "a calculated one from the Open Quantum Materials Database"}, "values": {"conductivity_W_per_m_K": null}, "ground_state": {"method": "r²SCAN", "program": "our DFT code", "energy_above_hull_meV_per_atom": 70, "magnetic_order": "none"}, "notes_on_the_results": {"notes": ["No conductivity was calculated, since the Boltzmann equation needs every phonon to be real.", "There are imaginary modes at 1 of the 4 wavevectors that were calculated. The lowest calculated mode is 18i cm⁻¹ at M. It has 66% of its kinetic energy on Zn, 17% on P and 17% on Ca, and moves the atoms mostly along c. Zn moves furthest. So the crystal would probably distort at 0 K, unless zero-point motion prevents it. Heat can make such a structure stable, which harmonic phonons can't show. The interpolation between the waves goes down to 39i cm⁻¹, which may be its own error.", "The remaining notes are on the crystal's structure and ground state.", "The crystal lies 70 meV per atom above another structure of this formula, one built by analogy with a form of Ca₂CdP₂, in space group Cmc2_1.", "At its size, the gap in r²SCAN is typically 20 to 40% too narrow, by our tests, and can be under half the real one."]}, "run_times": {"this_property": ["Our DFT code, r²SCAN single point (10 atoms, 400 k-points): 10 s on 4 vCPUs (AMD EPYC).", "Our DFT code, r²SCAN single point, 22 runs: from 11 s (10 atoms, 400 k-points) to 86 s (20 atoms, 200 k-points) on 16 vCPUs, summing to 13 min.", "Our DFT code, r²SCAN DFPT permittivity and Born charges with their ground state (10 atoms, 128 k-points, 676-point k-mesh for the density and further k-points of its own for the field's response): 30 s on 16 vCPUs (AMD EPYC).", "phonopy, phonon spectrum and thermal properties from given force constants (10 atoms): 2 s on 4 vCPUs (AMD EPYC).", "phonopy, phonon density of states from given force constants (10 atoms): 2 s on 4 vCPUs (AMD EPYC).", "Together these used 3.7 vCPU-hours."]}}